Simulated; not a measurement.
{"material": "amorphous Ti₀.₆La₀.₄O₁.₁N₀.₄₇ on GaN", "family": "amorphous insulators on GaN and silicon carbide", "design": {"channel": "GaN", "host": "Ti", "guest": "La", "share": 0.4, "nitrogen": 0.3}, "what": "one periodic stack of amorphous Ti₀.₆La₀.₄O₁.₁N₀.₄₇ and GaN(0001), with two interfaces", "formula": "Ga120La17Ti26H18N143O52", "method": "Quenched from the melt with the learned potential PET-MAD, and partly relaxed in r²SCAN with the channel's inner planes held. The barriers use this stack's line-up, HSE06 edges for the channel, and dielectric-dependent PBE0 edges for the vibrating glass. The channel is two mirrored halves, whose backs are capped with hydrogen and face each other across a gap.", "check_against_measurements": {"summary": "Barriers for holes were compared with 18 photoemission values from three groups, mostly of simple oxides on GaN. A change of insulator within one group's values was 0.63 eV off, against 1.03 eV for predicting no change, but among the metal oxides alone it was hardly better than predicting no change. Barriers for electrons failed the same check (1.6 eV off, no better than no change), and oxynitrides, the interface's own dipole and the other properties are unchecked.", "properties": {"barrier for holes": {"bar": "missed, with an error in a change of 0.63 eV, where 0.5 was allowed and predicting no change gives 1.03", "least_change_taken_as_resolved": "0.65 eV"}}, "failed": {"barrier for electrons": "an error in a change of 1.63 eV, against a bar of 0.50 and 1.60 for predicting no change"}}, "known_limit": "Against 12 measured cases on GaN and SiC, ten of this method's conduction edges were within about 0.8 eV, as often high as low. MgO's was about 3 eV too low, and that of an oxide of Al and Ti 1.5 eV too high. So a change in the barrier for electrons between insulators was no better than predicting none.", "caveats": ["By our own rule, a cell is partly crystallised if its cations' strongest Bragg peak is over half a perfect crystal's. Glassy ones have 0.15 to 0.4 of it, and some lie between.", "The hybrid's gaps of these glasses can miss those of real films by about 2 eV either way. Silica's is 9.9 eV against a measured 8.9 (Afanas'ev and Stesmans, 2000), and MgO's barriers on GaN are 2.3 eV for holes and 0.1 for electrons, against a measured 1.2 and 2.8 (Supardan and colleagues, 2019)."], "against_photoemission": "This very pair wasn't compared. In the check's TiO₂ on GaN, the insulator's conduction edge over the channel's valence edge is 0.53 eV above one group's measured value, and the barrier for holes is 0.34 eV above one group's measured value. Nitrogen moves the valence edge, and this design may miss by another amount.", "quench_ps": 13.8, "partly_crystallised": false, "strongest_bragg_peak_of_the_cations": 0.223, "barriers_ev": {"electrons": 0.534, "holes": 0.036}, "r2scan_gap_at_one_k_point_ev": 2.125, "largest_force_left_ev_angstrom": 0.059, "structure_from_learned_potential": {"lattice_angstrom": [[9.567, 5.524, 0.0], [-9.567, 5.524, 0.0], [0.0, 0.0, 46.448]], "sites_fractional": [["Ga", 0.0006, 0.4998, 0.602], ["Ga", 0.1683, 0.835, 0.6031], ["Ga", 0.0022, 0.0024, 0.6004], ["Ga", 0.1706, 0.3331, 0.6049], ["Ga", 0.3328, 0.6639, 0.6057], ["Ga", 0.3303, 0.1659, 0.6033], ["Ga", 0.505, 0.5027, 0.6067], ["Ga", 0.6728, 0.8349, 0.6038], ["Ga", 0.5045, 0.0001, 0.603], ["Ga", 0.6709, 0.3319, 0.6026], ["Ga", 0.8349, 0.667, 0.6081], ["Ga", 0.8376, 0.1686, 0.6008], ["N", 0.1694, 0.668, 0.59], ["N", 0.337, 0.0008, 0.5906], ["N", 0.169, 0.1701, 0.5884], ["N", 0.3378, 0.4999, 0.5909], ["N", 0.5014, 0.8307, 0.5914], ["N", 0.5016, 0.3331, 0.5917], ["N", 0.6719, 0.6678, 0.5912], ["N", 0.8329, 0.9999, 0.5884], ["N", 0.6684, 0.1654, 0.5887], ["N", 0.8346, 0.5019, 0.5903], ["N", 0.9997, 0.8321, 0.5905], ["N", 0.005, 0.3356, 0.5897], ["Ga", 0.1677, 0.667, 0.548], ["Ga", 0.3337, 0.0001, 0.5481], ["Ga", 0.1673, 0.168, 0.5472], ["Ga", 0.3343, 0.5, 0.5489], ["Ga", 0.5, 0.8322, 0.5486], ["Ga", 0.5, 0.3341, 0.5488], ["Ga", 0.6677, 0.6663, 0.549], ["Ga", 0.8325, 0.9993, 0.547], ["Ga", 0.6666, 0.1666, 0.5472], ["Ga", 0.8336, 0.5012, 0.5482], ["Ga", 0.999, 0.8317, 0.5483], ["Ga", 0.0015, 0.3339, 0.5477], ["N", 0.0, 0.5, 0.5344], ["N", 0.1667, 0.8333, 0.5344], ["N", 0.0, 0.0, 0.5344], ["N", 0.1667, 0.3333, 0.5344], ["N", 0.3333, 0.6667, 0.5344], ["N", 0.3333, 0.1667, 0.5344], ["N", 0.5, 0.5, 0.5344], ["N", 0.6667, 0.8333, 0.5344], ["N", 0.5, 0.0, 0.5344], ["N", 0.6667, 0.3333, 0.5344], ["N", 0.8333, 0.6667, 0.5344], ["N", 0.8333, 0.1667, 0.5344], ["Ga", 0.0, 0.5, 0.4922], ["Ga", 0.1667, 0.8333, 0.4922], ["Ga", 0.0, 0.0, 0.4922], ["Ga", 0.1667, 0.3333, 0.4922], ["Ga", 0.3333, 0.6667, 0.4922], ["Ga", 0.3333, 0.1667, 0.4922], ["Ga", 0.5, 0.5, 0.4922], ["Ga", 0.6667, 0.8333, 0.4922], ["Ga", 0.5, 0.0, 0.4922], ["Ga", 0.6667, 0.3333, 0.4922], ["Ga", 0.8333, 0.6667, 0.4922], ["Ga", 0.8333, 0.1667, 0.4922], ["N", 0.1667, 0.6667, 0.4784], ["N", 0.3333, 1.0, 0.4784], ["N", 0.1667, 0.1667, 0.4784], ["N", 0.3333, 0.5, 0.4784], ["N", 0.5, 0.8333, 0.4784], ["N", 0.5, 0.3333, 0.4784], ["N", 0.6667, 0.6667, 0.4784], ["N", 0.8333, 1.0, 0.4784], ["N", 0.6667, 0.1667, 0.4784], ["N", 0.8333, 0.5, 0.4784], ["N", 0.0, 0.8333, 0.4784], ["N", 1.0, 0.3333, 0.4784], ["Ga", 0.1667, 0.6667, 0.4363], ["Ga", 0.3333, 1.0, 0.4363], ["Ga", 0.1667, 0.1667, 0.4363], ["Ga", 0.3333, 0.5, 0.4363], ["Ga", 0.5, 0.8333, 0.4363], ["Ga", 0.5, 0.3333, 0.4363], ["Ga", 0.6667, 0.6667, 0.4363], ["Ga", 0.8333, 1.0, 0.4363], ["Ga", 0.6667, 0.1667, 0.4363], ["Ga", 0.8333, 0.5, 0.4363], ["Ga", 0.0, 0.8333, 0.4363], ["Ga", 1.0, 0.3333, 0.4363], ["N", 0.0, 0.5, 0.4225], ["N", 0.1667, 0.8333, 0.4225], ["N", 0.0, 0.0, 0.4225], ["N", 0.1667, 0.3333, 0.4225], ["N", 0.3333, 0.6667, 0.4225], ["N", 0.3333, 0.1667, 0.4225], ["N", 0.5, 0.5, 0.4225], ["N", 0.6667, 0.8333, 0.4225], ["N", 0.5, 0.0, 0.4225], ["N", 0.6667, 0.3333, 0.4225], ["N", 0.8333, 0.6667, 0.4225], ["N", 0.8333, 0.1667, 0.4225], ["Ga", 0.0, 0.5, 0.3804], ["Ga", 0.1667, 0.8333, 0.3804], ["Ga", 0.0, 0.0, 0.3804], ["Ga", 0.1667, 0.3333, 0.3804], ["Ga", 0.3333, 0.6667, 0.3804], ["Ga", 0.3333, 0.1667, 0.3804], ["Ga", 0.5, 0.5, 0.3804], ["Ga", 0.6667, 0.8333, 0.3804], ["Ga", 0.5, 0.0, 0.3804], ["Ga", 0.6667, 0.3333, 0.3804], ["Ga", 0.8333, 0.6667, 0.3804], ["Ga", 0.8333, 0.1667, 0.3804], ["N", 0.1667, 0.6667, 0.3666], ["N", 0.3333, 1.0, 0.3666], ["N", 0.1667, 0.1667, 0.3666], ["N", 0.3333, 0.5, 0.3666], ["N", 0.5, 0.8333, 0.3666], ["N", 0.5, 0.3333, 0.3666], ["N", 0.6667, 0.6667, 0.3666], ["N", 0.8333, 1.0, 0.3666], ["N", 0.6667, 0.1667, 0.3666], ["N", 0.8333, 0.5, 0.3666], ["N", 0.0, 0.8333, 0.3666], ["N", 1.0, 0.3333, 0.3666], ["H", 0.3333, 1.0, 0.3447], ["H", 0.1667, 0.1667, 0.3447], ["H", 0.3333, 0.5, 0.3447], ["H", 0.5, 0.8333, 0.3447], ["H", 0.6667, 0.6667, 0.3447], ["H", 0.6667, 0.1667, 0.3447], ["H", 0.8333, 0.5, 0.3447], ["H", 0.0, 0.8333, 0.3447], ["H", 1.0, 0.3333, 0.3447], ["Ga", 0.0004, 0.4975, 0.9986], ["Ga", 0.1675, 0.8359, 0.0036], ["Ga", 0.9971, 0.0027, 0.0032], ["Ga", 0.1664, 0.3309, 0.9985], ["Ga", 0.3333, 0.6634, 0.0022], ["Ga", 0.3313, 0.1681, 0.9982], ["Ga", 0.4962, 0.5003, 0.0012], ["Ga", 0.6654, 0.8351, 0.9999], ["Ga", 0.4942, 0.9957, 0.9986], ["Ga", 0.6649, 0.3342, 0.9999], ["Ga", 0.8301, 0.665, 0.003], ["Ga", 0.8306, 0.1665, 0.9966], ["N", 0.1655, 0.6657, 0.0136], ["N", 0.3337, 0.0043, 0.0138], ["N", 0.1667, 0.1666, 0.0142], ["N", 0.3286, 0.4955, 0.0148], ["N", 0.499, 0.8332, 0.0141], ["N", 0.4971, 0.3334, 0.0135], ["N", 0.6643, 0.6681, 0.0141], ["N", 0.8286, 0.0015, 0.0136], ["N", 0.6637, 0.1645, 0.0124], ["N", 0.8351, 0.4997, 0.0143], ["N", 0.9979, 0.8337, 0.015], ["N", 0.998, 0.3308, 0.013], ["Ga", 0.1659, 0.6654, 0.0561], ["Ga", 0.3348, 0.0021, 0.0559], ["Ga", 0.168, 0.1678, 0.056], ["Ga", 0.3322, 0.4986, 0.0564], ["Ga", 0.5003, 0.8341, 0.056], ["Ga", 0.4996, 0.3329, 0.0556], ["Ga", 0.666, 0.6671, 0.0563], ["Ga", 0.832, 0.0009, 0.0559], ["Ga", 0.667, 0.1663, 0.0549], ["Ga", 0.8339, 0.4992, 0.0561], ["Ga", 0.9997, 0.8335, 0.0569], ["Ga", 0.9996, 0.3325, 0.055], ["N", 0.0, 0.5, 0.0697], ["N", 0.1667, 0.8333, 0.0697], ["N", 0.0, 0.0, 0.0697], ["N", 0.1667, 0.3333, 0.0697], ["N", 0.3333, 0.6667, 0.0697], ["N", 0.3333, 0.1667, 0.0697], ["N", 0.5, 0.5, 0.0697], ["N", 0.6667, 0.8333, 0.0697], ["N", 0.5, 0.0, 0.0697], ["N", 0.6667, 0.3333, 0.0697], ["N", 0.8333, 0.6667, 0.0697], ["N", 0.8333, 0.1667, 0.0697], ["Ga", 0.0, 0.5, 0.1118], ["Ga", 0.1667, 0.8333, 0.1118], ["Ga", 0.0, 0.0, 0.1118], ["Ga", 0.1667, 0.3333, 0.1118], ["Ga", 0.3333, 0.6667, 0.1118], ["Ga", 0.3333, 0.1667, 0.1118], ["Ga", 0.5, 0.5, 0.1118], ["Ga", 0.6667, 0.8333, 0.1118], ["Ga", 0.5, 0.0, 0.1118], ["Ga", 0.6667, 0.3333, 0.1118], ["Ga", 0.8333, 0.6667, 0.1118], ["Ga", 0.8333, 0.1667, 0.1118], ["N", 0.1667, 0.6667, 0.1256], ["N", 0.3333, 1.0, 0.1256], ["N", 0.1667, 0.1667, 0.1256], ["N", 0.3333, 0.5, 0.1256], ["N", 0.5, 0.8333, 0.1256], ["N", 0.5, 0.3333, 0.1256], ["N", 0.6667, 0.6667, 0.1256], ["N", 0.8333, 1.0, 0.1256], ["N", 0.6667, 0.1667, 0.1256], ["N", 0.8333, 0.5, 0.1256], ["N", 0.0, 0.8333, 0.1256], ["N", 1.0, 0.3333, 0.1256], ["Ga", 0.1667, 0.6667, 0.1677], ["Ga", 0.3333, 1.0, 0.1677], ["Ga", 0.1667, 0.1667, 0.1677], ["Ga", 0.3333, 0.5, 0.1677], ["Ga", 0.5, 0.8333, 0.1677], ["Ga", 0.5, 0.3333, 0.1677], ["Ga", 0.6667, 0.6667, 0.1677], ["Ga", 0.8333, 1.0, 0.1677], ["Ga", 0.6667, 0.1667, 0.1677], ["Ga", 0.8333, 0.5, 0.1677], ["Ga", 0.0, 0.8333, 0.1677], ["Ga", 1.0, 0.3333, 0.1677], ["N", 0.0, 0.5, 0.1815], ["N", 0.1667, 0.8333, 0.1815], ["N", 0.0, 0.0, 0.1815], ["N", 0.1667, 0.3333, 0.1815], ["N", 0.3333, 0.6667, 0.1815], ["N", 0.3333, 0.1667, 0.1815], ["N", 0.5, 0.5, 0.1815], ["N", 0.6667, 0.8333, 0.1815], ["N", 0.5, 0.0, 0.1815], ["N", 0.6667, 0.3333, 0.1815], ["N", 0.8333, 0.6667, 0.1815], ["N", 0.8333, 0.1667, 0.1815], ["Ga", 0.0, 0.5, 0.2237], ["Ga", 0.1667, 0.8333, 0.2237], ["Ga", 0.0, 0.0, 0.2237], ["Ga", 0.1667, 0.3333, 0.2237], ["Ga", 0.3333, 0.6667, 0.2237], ["Ga", 0.3333, 0.1667, 0.2237], ["Ga", 0.5, 0.5, 0.2237], ["Ga", 0.6667, 0.8333, 0.2237], ["Ga", 0.5, 0.0, 0.2237], ["Ga", 0.6667, 0.3333, 0.2237], ["Ga", 0.8333, 0.6667, 0.2237], ["Ga", 0.8333, 0.1667, 0.2237], ["N", 0.1667, 0.6667, 0.2374], ["N", 0.3333, 1.0, 0.2374], ["N", 0.1667, 0.1667, 0.2374], ["N", 0.3333, 0.5, 0.2374], ["N", 0.5, 0.8333, 0.2374], ["N", 0.5, 0.3333, 0.2374], ["N", 0.6667, 0.6667, 0.2374], ["N", 0.8333, 1.0, 0.2374], ["N", 0.6667, 0.1667, 0.2374], ["N", 0.8333, 0.5, 0.2374], ["N", 0.0, 0.8333, 0.2374], ["N", 1.0, 0.3333, 0.2374], ["H", 0.3333, 1.0, 0.2594], ["H", 0.1667, 0.1667, 0.2594], ["H", 0.3333, 0.5, 0.2594], ["H", 0.5, 0.8333, 0.2594], ["H", 0.6667, 0.6667, 0.2594], ["H", 0.6667, 0.1667, 0.2594], ["H", 0.8333, 0.5, 0.2594], ["H", 0.0, 0.8333, 0.2594], ["H", 1.0, 0.3333, 0.2594], ["O", 0.9599, 0.0059, 0.7511], ["Ti", 0.1534, 0.1709, 0.6638], ["Ti", 0.6699, 0.145, 0.8589], ["Ti", 0.9107, 0.4684, 0.8829], ["Ti", 0.8874, 0.082, 0.7269], ["O", 0.5255, 0.016, 0.6436], ["N", 0.0399, 0.9035, 0.8182], ["O", 0.02, 0.2145, 0.9095], ["Ti", 0.075, 0.4562, 0.793], ["N", 0.7215, 0.0626, 0.7529], ["O", 0.8321, 0.1629, 0.641], ["Ti", 0.9814, 0.3959, 0.7215], ["O", 0.8194, 0.3282, 0.8548], ["N", 0.7379, 0.4589, 0.7871], ["Ti", 0.6248, 0.1373, 0.7264], ["La", 0.7011, 0.4746, 0.8353], ["La", 0.3017, 0.0991, 0.8569], ["N", 0.9681, 0.0446, 0.6914], ["O", 0.7048, 0.8136, 0.7266], ["Ti", 0.5076, 0.6827, 0.9416], ["O", 0.2781, 0.1826, 0.7638], ["O", 0.6562, 0.8317, 0.9584], ["O", 0.8444, 0.6728, 0.9624], ["O", 0.5373, 0.1715, 0.8744], ["N", 0.48, 0.9415, 0.7222], ["La", 0.6633, 0.4508, 0.6772], ["O", 0.1849, 0.8652, 0.8801], ["O", 0.1615, 0.8462, 0.9629], ["N", 0.2261, 0.9503, 0.721], ["O", 0.7322, 0.0601, 0.6896], ["N", 0.6743, 0.3572, 0.9598], ["Ti", 0.8581, 0.8534, 0.8296], ["N", 0.5329, 0.2036, 0.7497], ["La", 0.2805, 0.3673, 0.7301], ["N", 0.5035, 0.489, 0.7638], ["N", 0.3163, 0.6427, 0.6465], ["O", 0.1588, 0.5015, 0.7006], ["O", 0.9404, 0.2682, 0.797], ["Ti", 0.0074, 0.8393, 0.9484], ["O", 0.0379, 0.6782, 0.6984], ["La", 0.6217, 0.1462, 0.932], ["O", 0.4908, 0.5242, 0.9616], ["Ti", 0.6756, 0.1572, 0.6621], ["La", 0.5176, 0.395, 0.9263], ["La", 0.5124, 0.6943, 0.6735], ["N", 0.0052, 0.5027, 0.7547], ["N", 0.0212, 0.263, 0.7332], ["O", 0.9862, 0.9856, 0.9632], ["Ti", 0.6025, 0.6137, 0.7344], ["N", 0.0475, 0.9573, 0.9141], ["N", 0.7692, 0.4203, 0.9078], ["Ti", 0.0077, 0.3171, 0.9419], ["Ti", 0.8706, 0.5633, 0.7588], ["O", 0.7004, 0.8527, 0.6446], ["O", 0.4879, 0.3144, 0.8142], ["O", 0.3016, 0.9109, 0.8283], ["La", 0.8391, 0.9901, 0.921], ["O", 0.4344, 0.7712, 0.8343], ["O", 0.2821, 0.138, 0.642], ["O", 0.0978, 0.6433, 0.8065], ["O", 0.9362, 0.6206, 0.8617], ["La", 0.9666, 0.8476, 0.7188], ["Ti", 0.0034, 0.8123, 0.8878], ["La", 0.336, 0.0111, 0.6758], ["Ti", 0.1626, 0.4891, 0.6604], ["O", 0.9818, 0.6945, 0.9184], ["N", 0.1659, 0.3308, 0.6467], ["O", 0.4805, 0.808, 0.7795], ["O", 0.9952, 0.0329, 0.6388], ["O", 0.4414, 0.6702, 0.7286], ["N", 0.1555, 0.309, 0.9579], ["Ti", 0.3339, 0.0597, 0.7506], ["Ti", 0.4477, 0.9091, 0.809], ["O", 0.1646, 0.8291, 0.6435], ["O", 0.7653, 0.5922, 0.7285], ["N", 0.6152, 0.07, 0.8199], ["N", 0.8347, 0.1643, 0.9545], ["O", 0.4303, 0.5225, 0.8556], ["O", 0.5144, 0.5102, 0.7029], ["Ti", 0.8432, 0.0176, 0.6617], ["O", 0.5343, 0.5229, 0.6457], ["O", 0.6939, 0.6804, 0.8251], ["N", 0.2952, 0.2488, 0.9022], ["O", 0.3012, 0.9101, 0.7758], ["La", 0.0816, 0.1353, 0.7939], ["N", 0.8525, 0.6498, 0.6489], ["Ti", 0.0183, 0.6693, 0.6597], ["O", 0.8033, 0.3221, 0.7083], ["La", 0.2236, 0.7299, 0.7348], ["O", 0.598, 0.6334, 0.9124], ["O", 0.0937, 0.5127, 0.8933], ["O", 0.3467, 0.6591, 0.9624], ["La", 0.5786, 0.7391, 0.8716], ["O", 0.0155, 0.5075, 0.6433], ["La", 0.2015, 0.6887, 0.8522], ["Ti", 0.7695, 0.0977, 0.7943], ["O", 0.3271, 0.1846, 0.9577], ["N", 0.0026, 0.4917, 0.9563], ["O", 0.2196, 0.4569, 0.7751], ["La", 0.4217, 0.569, 0.8063], ["O", 0.4735, 0.9803, 0.9593], ["N", 0.8315, 0.9883, 0.8111], ["O", 0.1868, 0.2043, 0.8391], ["O", 0.6928, 0.3138, 0.6418], ["La", 0.222, 0.7118, 0.9318], ["Ti", 0.8426, 0.5049, 0.9447], ["Ti", 0.1172, 0.8161, 0.7961], ["O", 0.4269, 0.7329, 0.909], ["La", 0.1961, 0.3593, 0.8723], ["O", 0.1745, 0.4813, 0.8286], ["Ti", 0.5656, 0.8616, 0.7428], ["Ti", 0.5457, 0.348, 0.7766], ["N", 0.0082, 0.7515, 0.7633], ["Ti", 0.1818, 0.1717, 0.9337], ["O", 0.6954, 0.0427, 0.8868], ["O", 0.8552, 0.8467, 0.8708], ["O", 0.2666, 0.2138, 0.6947], ["O", 0.5614, 0.1847, 0.6886]]}, "structure_after_r2scan": {"lattice_angstrom": [[9.567, 5.524, 0.0], [-9.567, 5.524, 0.0], [0.0, 0.0, 46.448]], "sites_fractional": [["Ga", 0.0006, 0.4989, 0.6018], ["Ga", 0.1703, 0.8364, 0.6037], ["Ga", 0.003, 0.0025, 0.6006], ["Ga", 0.171, 0.3326, 0.6044], ["Ga", 0.3324, 0.6635, 0.606], ["Ga", 0.3312, 0.1659, 0.6031], ["Ga", 0.5055, 0.5034, 0.6062], ["Ga", 0.6739, 0.8357, 0.6044], ["Ga", 0.5044, 0.9995, 0.6031], ["Ga", 0.6718, 0.3321, 0.6021], ["Ga", 0.8369, 0.6676, 0.6078], ["Ga", 0.8386, 0.1686, 0.6005], ["N", 0.1693, 0.6684, 0.5902], ["N", 0.3379, 0.001, 0.5904], ["N", 0.1696, 0.1695, 0.5883], ["N", 0.338, 0.5003, 0.5907], ["N", 0.5021, 0.8305, 0.5916], ["N", 0.5024, 0.3335, 0.5914], ["N", 0.6734, 0.6693, 0.5912], ["N", 0.8338, 0.9997, 0.5885], ["N", 0.6687, 0.1647, 0.5886], ["N", 0.8356, 0.502, 0.5899], ["N", 0.0019, 0.8332, 0.5905], ["N", 0.0057, 0.3357, 0.5893], ["Ga", 0.1678, 0.6673, 0.5483], ["Ga", 0.3337, 0.0001, 0.5481], ["Ga", 0.1672, 0.1679, 0.5473], ["Ga", 0.3343, 0.5002, 0.5489], ["Ga", 0.5001, 0.8321, 0.5488], ["Ga", 0.5, 0.3341, 0.5487], ["Ga", 0.6681, 0.6669, 0.5491], ["Ga", 0.8326, 0.9991, 0.5472], ["Ga", 0.6665, 0.1663, 0.5472], ["Ga", 0.8338, 0.5014, 0.5481], ["Ga", 0.9994, 0.8319, 0.5485], ["Ga", 0.0016, 0.3341, 0.5476], ["N", 0.0, 0.5, 0.5344], ["N", 0.1667, 0.8333, 0.5344], ["N", 0.0, 0.0, 0.5344], ["N", 0.1667, 0.3333, 0.5344], ["N", 0.3333, 0.6667, 0.5344], ["N", 0.3333, 0.1667, 0.5344], ["N", 0.5, 0.5, 0.5344], ["N", 0.6667, 0.8333, 0.5344], ["N", 0.5, 0.0, 0.5344], ["N", 0.6667, 0.3333, 0.5344], ["N", 0.8333, 0.6667, 0.5344], ["N", 0.8333, 0.1667, 0.5344], ["Ga", 0.0, 0.5, 0.4922], ["Ga", 0.1667, 0.8333, 0.4922], ["Ga", 0.0, 0.0, 0.4922], ["Ga", 0.1667, 0.3333, 0.4922], ["Ga", 0.3333, 0.6667, 0.4922], ["Ga", 0.3333, 0.1667, 0.4922], ["Ga", 0.5, 0.5, 0.4922], ["Ga", 0.6667, 0.8333, 0.4922], ["Ga", 0.5, 0.0, 0.4922], ["Ga", 0.6667, 0.3333, 0.4922], ["Ga", 0.8333, 0.6667, 0.4922], ["Ga", 0.8333, 0.1667, 0.4922], ["N", 0.1667, 0.6667, 0.4784], ["N", 0.3333, 1.0, 0.4784], ["N", 0.1667, 0.1667, 0.4784], ["N", 0.3333, 0.5, 0.4784], ["N", 0.5, 0.8333, 0.4784], ["N", 0.5, 0.3333, 0.4784], ["N", 0.6667, 0.6667, 0.4784], ["N", 0.8333, 1.0, 0.4784], ["N", 0.6667, 0.1667, 0.4784], ["N", 0.8333, 0.5, 0.4784], ["N", 0.0, 0.8333, 0.4784], ["N", 1.0, 0.3333, 0.4784], ["Ga", 0.1667, 0.6667, 0.4363], ["Ga", 0.3333, 1.0, 0.4363], ["Ga", 0.1667, 0.1667, 0.4363], ["Ga", 0.3333, 0.5, 0.4363], ["Ga", 0.5, 0.8333, 0.4363], ["Ga", 0.5, 0.3333, 0.4363], ["Ga", 0.6667, 0.6667, 0.4363], ["Ga", 0.8333, 1.0, 0.4363], ["Ga", 0.6667, 0.1667, 0.4363], ["Ga", 0.8333, 0.5, 0.4363], ["Ga", 0.0, 0.8333, 0.4363], ["Ga", 1.0, 0.3333, 0.4363], ["N", 0.0, 0.5, 0.4225], ["N", 0.1667, 0.8333, 0.4225], ["N", 0.0, 0.0, 0.4225], ["N", 0.1667, 0.3333, 0.4225], ["N", 0.3333, 0.6667, 0.4225], ["N", 0.3333, 0.1667, 0.4225], ["N", 0.5, 0.5, 0.4225], ["N", 0.6667, 0.8333, 0.4225], ["N", 0.5, 0.0, 0.4225], ["N", 0.6667, 0.3333, 0.4225], ["N", 0.8333, 0.6667, 0.4225], ["N", 0.8333, 0.1667, 0.4225], ["Ga", 0.0, 0.5, 0.3804], ["Ga", 0.1667, 0.8333, 0.3804], ["Ga", 0.0, 0.0, 0.3804], ["Ga", 0.1667, 0.3333, 0.3804], ["Ga", 0.3333, 0.6667, 0.3804], ["Ga", 0.3333, 0.1667, 0.3804], ["Ga", 0.5, 0.5, 0.3804], ["Ga", 0.6667, 0.8333, 0.3804], ["Ga", 0.5, 0.0, 0.3804], ["Ga", 0.6667, 0.3333, 0.3804], ["Ga", 0.8333, 0.6667, 0.3804], ["Ga", 0.8333, 0.1667, 0.3804], ["N", 0.1667, 0.6667, 0.3666], ["N", 0.3333, 1.0, 0.3666], ["N", 0.1667, 0.1667, 0.3666], ["N", 0.3333, 0.5, 0.3666], ["N", 0.5, 0.8333, 0.3666], ["N", 0.5, 0.3333, 0.3666], ["N", 0.6667, 0.6667, 0.3666], ["N", 0.8333, 1.0, 0.3666], ["N", 0.6667, 0.1667, 0.3666], ["N", 0.8333, 0.5, 0.3666], ["N", 0.0, 0.8333, 0.3666], ["N", 1.0, 0.3333, 0.3666], ["H", 0.3333, 1.0, 0.3447], ["H", 0.1667, 0.1667, 0.3447], ["H", 0.3333, 0.5, 0.3447], ["H", 0.5, 0.8333, 0.3447], ["H", 0.6667, 0.6667, 0.3447], ["H", 0.6667, 0.1667, 0.3447], ["H", 0.8333, 0.5, 0.3447], ["H", 0.0, 0.8333, 0.3447], ["H", 1.0, 0.3333, 0.3447], ["Ga", 0.9989, 0.497, 0.9988], ["Ga", 0.167, 0.8355, 0.0033], ["Ga", 0.9962, 0.0024, 0.0031], ["Ga", 0.1646, 0.3303, 0.9986], ["Ga", 0.332, 0.6638, 0.0023], ["Ga", 0.3298, 0.1678, 0.9982], ["Ga", 0.4946, 0.4997, 0.0008], ["Ga", 0.6639, 0.8351, 0.0002], ["Ga", 0.4935, 0.9961, 0.9989], ["Ga", 0.6626, 0.3338, 0.9999], ["Ga", 0.8287, 0.6647, 0.0035], ["Ga", 0.8295, 0.1659, 0.9967], ["N", 0.1645, 0.6657, 0.0138], ["N", 0.3324, 0.004, 0.0139], ["N", 0.1656, 0.1662, 0.0143], ["N", 0.3277, 0.4957, 0.0147], ["N", 0.4979, 0.8332, 0.0143], ["N", 0.495, 0.3333, 0.0136], ["N", 0.6624, 0.6675, 0.0141], ["N", 0.8279, 0.001, 0.0138], ["N", 0.663, 0.1647, 0.0126], ["N", 0.8335, 0.4993, 0.0145], ["N", 0.9976, 0.8336, 0.0151], ["N", 0.9969, 0.3304, 0.0132], ["Ga", 0.1657, 0.6654, 0.056], ["Ga", 0.3346, 0.0021, 0.0558], ["Ga", 0.1678, 0.1678, 0.0559], ["Ga", 0.332, 0.4985, 0.0562], ["Ga", 0.5001, 0.8341, 0.056], ["Ga", 0.4992, 0.333, 0.0556], ["Ga", 0.6654, 0.6669, 0.0562], ["Ga", 0.8319, 0.0009, 0.0558], ["Ga", 0.6668, 0.1663, 0.0548], ["Ga", 0.8338, 0.499, 0.0561], ["Ga", 0.9998, 0.8336, 0.0568], ["Ga", 0.9994, 0.3324, 0.055], ["N", 0.0, 0.5, 0.0697], ["N", 0.1667, 0.8333, 0.0697], ["N", 0.0, 0.0, 0.0697], ["N", 0.1667, 0.3333, 0.0697], ["N", 0.3333, 0.6667, 0.0697], ["N", 0.3333, 0.1667, 0.0697], ["N", 0.5, 0.5, 0.0697], ["N", 0.6667, 0.8333, 0.0697], ["N", 0.5, 0.0, 0.0697], ["N", 0.6667, 0.3333, 0.0697], ["N", 0.8333, 0.6667, 0.0697], ["N", 0.8333, 0.1667, 0.0697], ["Ga", 0.0, 0.5, 0.1118], ["Ga", 0.1667, 0.8333, 0.1118], ["Ga", 0.0, 0.0, 0.1118], ["Ga", 0.1667, 0.3333, 0.1118], ["Ga", 0.3333, 0.6667, 0.1118], ["Ga", 0.3333, 0.1667, 0.1118], ["Ga", 0.5, 0.5, 0.1118], ["Ga", 0.6667, 0.8333, 0.1118], ["Ga", 0.5, 0.0, 0.1118], ["Ga", 0.6667, 0.3333, 0.1118], ["Ga", 0.8333, 0.6667, 0.1118], ["Ga", 0.8333, 0.1667, 0.1118], ["N", 0.1667, 0.6667, 0.1256], ["N", 0.3333, 1.0, 0.1256], ["N", 0.1667, 0.1667, 0.1256], ["N", 0.3333, 0.5, 0.1256], ["N", 0.5, 0.8333, 0.1256], ["N", 0.5, 0.3333, 0.1256], ["N", 0.6667, 0.6667, 0.1256], ["N", 0.8333, 1.0, 0.1256], ["N", 0.6667, 0.1667, 0.1256], ["N", 0.8333, 0.5, 0.1256], ["N", 0.0, 0.8333, 0.1256], ["N", 1.0, 0.3333, 0.1256], ["Ga", 0.1667, 0.6667, 0.1677], ["Ga", 0.3333, 1.0, 0.1677], ["Ga", 0.1667, 0.1667, 0.1677], ["Ga", 0.3333, 0.5, 0.1677], ["Ga", 0.5, 0.8333, 0.1677], ["Ga", 0.5, 0.3333, 0.1677], ["Ga", 0.6667, 0.6667, 0.1677], ["Ga", 0.8333, 1.0, 0.1677], ["Ga", 0.6667, 0.1667, 0.1677], ["Ga", 0.8333, 0.5, 0.1677], ["Ga", 0.0, 0.8333, 0.1677], ["Ga", 1.0, 0.3333, 0.1677], ["N", 0.0, 0.5, 0.1815], ["N", 0.1667, 0.8333, 0.1815], ["N", 0.0, 0.0, 0.1815], ["N", 0.1667, 0.3333, 0.1815], ["N", 0.3333, 0.6667, 0.1815], ["N", 0.3333, 0.1667, 0.1815], ["N", 0.5, 0.5, 0.1815], ["N", 0.6667, 0.8333, 0.1815], ["N", 0.5, 0.0, 0.1815], ["N", 0.6667, 0.3333, 0.1815], ["N", 0.8333, 0.6667, 0.1815], ["N", 0.8333, 0.1667, 0.1815], ["Ga", 0.0, 0.5, 0.2237], ["Ga", 0.1667, 0.8333, 0.2237], ["Ga", 0.0, 0.0, 0.2237], ["Ga", 0.1667, 0.3333, 0.2237], ["Ga", 0.3333, 0.6667, 0.2237], ["Ga", 0.3333, 0.1667, 0.2237], ["Ga", 0.5, 0.5, 0.2237], ["Ga", 0.6667, 0.8333, 0.2237], ["Ga", 0.5, 0.0, 0.2237], ["Ga", 0.6667, 0.3333, 0.2237], ["Ga", 0.8333, 0.6667, 0.2237], ["Ga", 0.8333, 0.1667, 0.2237], ["N", 0.1667, 0.6667, 0.2374], ["N", 0.3333, 1.0, 0.2374], ["N", 0.1667, 0.1667, 0.2374], ["N", 0.3333, 0.5, 0.2374], ["N", 0.5, 0.8333, 0.2374], ["N", 0.5, 0.3333, 0.2374], ["N", 0.6667, 0.6667, 0.2374], ["N", 0.8333, 1.0, 0.2374], ["N", 0.6667, 0.1667, 0.2374], ["N", 0.8333, 0.5, 0.2374], ["N", 0.0, 0.8333, 0.2374], ["N", 1.0, 0.3333, 0.2374], ["H", 0.3333, 1.0, 0.2594], ["H", 0.1667, 0.1667, 0.2594], ["H", 0.3333, 0.5, 0.2594], ["H", 0.5, 0.8333, 0.2594], ["H", 0.6667, 0.6667, 0.2594], ["H", 0.6667, 0.1667, 0.2594], ["H", 0.8333, 0.5, 0.2594], ["H", 0.0, 0.8333, 0.2594], ["H", 1.0, 0.3333, 0.2594], ["O", 0.9545, 0.9887, 0.751], ["Ti", 0.1561, 0.1702, 0.6635], ["Ti", 0.6585, 0.1352, 0.8591], ["Ti", 0.9002, 0.4571, 0.883], ["Ti", 0.8866, 0.0708, 0.7274], ["O", 0.5244, 0.0151, 0.6437], ["N", 0.0128, 0.875, 0.8142], ["O", 0.0125, 0.2095, 0.9098], ["Ti", 0.0746, 0.4449, 0.7933], ["N", 0.7177, 0.0552, 0.7527], ["O", 0.8359, 0.1652, 0.6404], ["Ti", 0.9917, 0.3876, 0.7232], ["O", 0.8046, 0.3213, 0.8544], ["N", 0.7384, 0.4372, 0.7775], ["Ti", 0.6235, 0.1308, 0.7271], ["La", 0.757, 0.502, 0.825], ["La", 0.2978, 0.0869, 0.858], ["N", 0.9707, 0.0435, 0.6915], ["O", 0.6999, 0.8096, 0.7245], ["Ti", 0.5052, 0.684, 0.9419], ["O", 0.2806, 0.18, 0.7654], ["O", 0.6526, 0.8328, 0.9593], ["O", 0.8423, 0.6716, 0.9633], ["O", 0.5236, 0.1493, 0.8775], ["N", 0.4851, 0.9379, 0.7196], ["La", 0.6612, 0.454, 0.6756], ["O", 0.1764, 0.8575, 0.8804], ["O", 0.1575, 0.8409, 0.9628], ["N", 0.2228, 0.9469, 0.7203], ["O", 0.7518, 0.0859, 0.6902], ["N", 0.6672, 0.3569, 0.9601], ["Ti", 0.8472, 0.8506, 0.8287], ["N", 0.5194, 0.1812, 0.7504], ["La", 0.2828, 0.3671, 0.7307], ["N", 0.5044, 0.4856, 0.7618], ["N", 0.3138, 0.6405, 0.6468], ["O", 0.1622, 0.484, 0.7002], ["O", 0.9279, 0.2674, 0.7979], ["Ti", 0.0032, 0.8358, 0.9486], ["O", 0.0392, 0.6649, 0.6972], ["La", 0.6185, 0.1472, 0.932], ["O", 0.4853, 0.522, 0.9613], ["Ti", 0.6777, 0.1575, 0.6607], ["La", 0.5141, 0.398, 0.9247], ["La", 0.5109, 0.6945, 0.6739], ["N", 0.0391, 0.5039, 0.7543], ["N", 0.0191, 0.2483, 0.7364], ["O", 0.9853, 0.9852, 0.9634], ["Ti", 0.6048, 0.6097, 0.7327], ["N", 0.044, 0.9555, 0.9143], ["N", 0.7658, 0.4111, 0.9093], ["Ti", 0.0042, 0.3159, 0.9414], ["Ti", 0.862, 0.5255, 0.7485], ["O", 0.7002, 0.8573, 0.6452], ["O", 0.5162, 0.353, 0.813], ["O", 0.2928, 0.9006, 0.8278], ["La", 0.8341, 0.9869, 0.9214], ["O", 0.4263, 0.7591, 0.8338], ["O", 0.2862, 0.1398, 0.6418], ["O", 0.057, 0.6159, 0.8085], ["O", 0.9309, 0.6146, 0.8633], ["La", 0.9662, 0.8371, 0.7179], ["Ti", 0.9946, 0.8087, 0.8881], ["La", 0.344, 0.0231, 0.6773], ["Ti", 0.1611, 0.4838, 0.6601], ["O", 0.9717, 0.6919, 0.9191], ["N", 0.165, 0.3278, 0.6458], ["O", 0.4733, 0.8041, 0.7781], ["O", 0.9971, 0.031, 0.6391], ["O", 0.4339, 0.6654, 0.7277], ["N", 0.149, 0.3062, 0.9581], ["Ti", 0.3231, 0.0483, 0.7518], ["Ti", 0.4382, 0.8959, 0.8089], ["O", 0.1712, 0.8328, 0.644], ["O", 0.761, 0.5894, 0.7224], ["N", 0.6032, 0.0618, 0.8201], ["N", 0.8332, 0.1658, 0.955], ["O", 0.4163, 0.5148, 0.8593], ["O", 0.5085, 0.5074, 0.7018], ["Ti", 0.8482, 0.0217, 0.6621], ["O", 0.5347, 0.5244, 0.6451], ["O", 0.686, 0.6755, 0.8244], ["N", 0.2905, 0.2442, 0.9025], ["O", 0.2812, 0.8894, 0.7749], ["La", 0.0763, 0.1373, 0.7922], ["N", 0.857, 0.651, 0.6484], ["Ti", 0.0232, 0.6691, 0.6588], ["O", 0.8124, 0.3609, 0.7201], ["La", 0.2323, 0.7271, 0.7323], ["O", 0.6044, 0.6428, 0.9136], ["O", 0.0827, 0.5013, 0.8941], ["O", 0.3423, 0.6602, 0.9627], ["La", 0.572, 0.7355, 0.8718], ["O", 0.0151, 0.5032, 0.6428], ["La", 0.1909, 0.6819, 0.8516], ["Ti", 0.7588, 0.0946, 0.7945], ["O", 0.3213, 0.1823, 0.9581], ["N", 0.9973, 0.4902, 0.957], ["O", 0.2129, 0.4119, 0.7796], ["La", 0.4209, 0.5407, 0.8091], ["O", 0.4734, 0.9834, 0.9598], ["N", 0.8262, 0.9913, 0.8108], ["O", 0.1871, 0.1933, 0.8378], ["O", 0.6949, 0.3145, 0.6411], ["La", 0.2146, 0.7046, 0.9311], ["Ti", 0.8378, 0.5027, 0.9454], ["Ti", 0.0918, 0.7875, 0.7925], ["O", 0.4233, 0.7312, 0.9097], ["La", 0.1838, 0.3459, 0.8714], ["O", 0.1699, 0.4779, 0.8294], ["Ti", 0.5643, 0.8562, 0.7423], ["Ti", 0.5404, 0.3413, 0.7745], ["N", 0.9914, 0.718, 0.7594], ["Ti", 0.1776, 0.1667, 0.9338], ["O", 0.6939, 0.0349, 0.8857], ["O", 0.8518, 0.8438, 0.8701], ["O", 0.2694, 0.2128, 0.6942], ["O", 0.5807, 0.196, 0.6892]]}, "definitions": "The barrier for holes is the channel's valence edge less the insulator's, and that for electrons is the insulator's conduction edge less the channel's. By our own rule, the glass's valence edge passes over one filled level for every 20 anions, which in oxides usually puts it 0.2 to 0.7 eV under the highest, and with nitrogen can put it further. Its conduction edge passes over up to as many empty levels that are spread over fewer than ten atoms.", "run_times": ["r²SCAN and HSE06 on the channel's crystal (4 atoms): 11 s on 16 vCPUs (Intel Xeon).", "melt, quench and vibrations of the glass with PET-MAD, 6 runs (103 atoms): 1,806 to 2,824 s each on 4 vCPUs (AMD EPYC).", "r²SCAN relaxation of the glass in the DFT code, 6 runs (103 atoms): 212 to 596 s each on 16 vCPUs (AMD EPYC, Intel Xeon).", "levels of the glass in the DFT code, once with HSE06 and twice with dielectric-dependent PBE0, 6 runs (103 atoms): 296 to 743 s each on 16 vCPUs (AMD EPYC, Intel Xeon).", "melt and quench of the insulator on the channel with PET-MAD, 10 runs (286 atoms): 671 to 1,709 s each on 16 vCPUs (AMD EPYC, Intel Xeon).", "r²SCAN relaxation of the stack in the DFT code, 10 runs (376 atoms): 395 to 1,137 s each on 16 vCPUs (AMD EPYC, Intel Xeon)."]}